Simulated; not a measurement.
{"formula": "YVB4", "space_group": "Pbam", "property": "orbital make-up of the electronic states", "method": {"name": "r²SCAN, with Löwdin's projections of the states", "program": "our DFT code", "known_error": "In our tests on 61 crystals, our DFT code and VASP agreed within 0.05 eV on a centre and 1 point on a share nine times in ten, but another choice of orbitals often changes a share by 10 to 60% of itself, and typically moves a centre by 0.1 eV, or by 0.3 for an early metal's d and 0.7 for a metal's p."}, "notes": ["Our DFT code projects the states on free atoms' orbitals, made orthogonal by Löwdin's method, and our own script averages over energy, so counts and shares are approximate.", "A shell's centre is the mean energy of the middle 80% of its filled states, over all its element's atoms, and its marks are the means around their 10% and 90% points. Its count includes its share of the bonds, so a formally empty shell has one too.", "Energies are from the Fermi level, and states are counted down to −17 eV. A shell may have gaps between its marks, so its centre is a mean and needn't be a level. Weight in a distant band can pull a mark far out, and the centre too.", "Densities of states are of both spins, and are converged to about 5%, except beside narrow peaks and in dips. Those at the Fermi level are averaged over about 0.1 eV, so beside a steep edge they take in its tail.", "The rest of the states lies in shells that aren't named, such as most elements' outer s, or in no orbital, as between the atoms. Most metals' empty p shells aren't projected on, so their neighbours' counts and shares take in part of that weight.", "The d shell of Y is wide enough to take in part of the neighbours' states, so its weight in the filled states and at the Fermi level can be too high."], "values": {"filled_shells": {"Y 4d": {"electrons_per_atom": 2.1, "centre_eV": -3.55, "lower_mark_eV": -9.2, "upper_mark_eV": -0.6}, "V 3d": {"electrons_per_atom": 3.8, "centre_eV": -2.21, "lower_mark_eV": -6.4, "upper_mark_eV": -0.5}, "B 2p": {"electrons_per_atom": 2.5, "centre_eV": -4.07, "lower_mark_eV": -8.8, "upper_mark_eV": -1.6}}, "states_at_the_fermi_level_per_eV_per_atom": 0.18, "mean_states_per_eV_per_atom_in_ranges_from_the_fermi_level": {"−1.5 to 0 eV": 0.33, "−0.3 to 0 eV": 0.2, "0 to 0.3 eV": 0.25, "0 to 1.5 eV": 0.28}, "shares_at_the_fermi_level_percent": {"V 3d": 58, "B 2p": 20, "Y 4d": 18, "the rest": 4}, "states_at_the_fermi_level_per_eV_per_atom_of_its_element": {"Y 4d": 0.19, "V 3d": 0.61, "B 2p": 0.052}}, "structure": {"cell": {"a": 6.004, "b": 11.62, "c": 3.439}, "sites": [["Y", "4g", 0.1239, 0.1515, 0], ["V", "4g", 0.1266, 0.4174, 0], ["B", "4h", 0.0233, 0.6918, 0.5], ["B", "4h", 0.1144, 0.5473, 0.5], ["B", "4h", 0.1364, 0.9675, 0.5], ["B", "4h", 0.2146, 0.8147, 0.5]], "relaxed_in": "r²SCAN", "starting_structure": "a calculated one from the Materials Project"}, "ground_state": {"method": "r²SCAN", "program": "our DFT code", "energy_above_hull_meV_per_atom": 0, "magnetic_order": "none"}, "notes_on_the_results": {"notes": ["Within 1.5 eV of the Fermi level the density of states, per eV and atom and averaged over about 0.1 eV, is highest (0.49) at the upper end of that range. Within 1.5 eV of the Fermi level it is lowest (0.051) at +0.65 eV."]}, "run_times": {"this_property": ["Our DFT code, r²SCAN single point with density of states (24 atoms, 180 k-points, 1,254-point k-mesh for the density of states): 56 s on 16 vCPUs (Intel Xeon)."]}}